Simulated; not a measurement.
{"film": "amorphous GeSe₂", "guest": "Au", "charge": "+1", "method": "Plane-wave PAW DFT in our DFT code, at Γ, in fixed periodic cells with one added atom of the guest. Many starts were proposed by a learned potential, and r²SCAN found every structure here, with a cutoff of 330 eV, coarse grids and a held total spin. Energies are single points at those structures, with a free spin and the program's search for lower electronic states, in r²SCAN, r²SCAN+rVV10 and PBEsol at 570 eV, and in HSE06 and DD-PBE0 at 510 eV. (The cutoffs are smooth, and the program's warnings quote their upper ends, 10% higher.) Another method may prefer another site, spin or path than r²SCAN's. DD-PBE0 is PBE0 with 1/ε∞ of exact exchange, here 0.18. A full shell with a wide gap was tested for a magnetic state only in r²SCAN. There is no spin–orbit coupling, and no thermal or zero-point term. A cell's highest filled and lowest empty Kohn–Sham levels are given where they lie at the guest, shifted for its images, which can put them outside the gap.", "cells": "The film is modelled by 6 periodic cells, with no surface, which were chosen from 10 for a low energy and a wide gap. First a learned NEP potential quenched them from the melt at a median rate of about 0.5 K/ps under 0.3 GPa, and the learned PET-MAD-S 1.6 annealed those. r²SCAN, in an earlier build of our DFT code, then aged each by keeping whichever of over 100 local disturbances lowered it, and r²SCAN+rVV10 relaxed it to zero stress. This record uses 3 of them. ", "check_against_measurements": "This film and charge haven't been checked. In the method's main check, which it missed, singly charged ions' barriers in SiO₂ and As₂Se₃ were about a quarter too low. Six looser comparisons were from 56% too low to 31% too high, and four disputed or doubtful measurements were missed by factors of 2 to 9.", "known_errors": "Cells' barriers scatter by a median 21% of their mean. A missed chain leaves a barrier too high, and a missed site too low. Searched twice as hard from another seed, 11 barriers under 2.8 eV moved by a mean of 7% (37% at worst). Higher ones are usually too high: 11 moved by a mean of 12% (39% at worst), mostly downwards. The RPA, at r²SCAN's structures, differed from 113 full shells' barriers by a mean of 4%, and VASP's r²SCAN from 14 barriers by 1%. In cells four times as large, 9 barriers at charge +1 moved by a mean of 1.4%, and 3 other saddles weren't found again. Real films have rarer and deeper traps, and other defects, than a few small cells do.", "film_alone": {"atoms_in_a_cell": {"Ge": 34, "Se": 68}, "density_g_per_cm3": 4.15, "r²SCAN_permittivity_at_Γ_as_a_median_of_three_cells": {"static": 7.86, "optical": 5.7}, "flaws_summed_over_these_cells": {"Ge with 2 bonds": 5, "Ge with 3 bonds": 3, "Se with 3 bonds": 4, "Se with 1 bonds": 1}}, "definitions": "A cell's barrier is the highest top on the lowest chain of hops found that takes the guest from its lowest site to a site at least 10 Å away, and counts from the lowest site. The search, in r²SCAN, pulled the guest from the low sites in many directions, ran elastic bands between some of them, converged the saddles that mattered, and relaxed to both sides of each. The other methods were run only at the first site and r²SCAN's one or two highest tops, so they can miss their own highest. It's that atom's own barrier, with no field and no other defect. The charge is the whole cell's, and the barrier has no correction for its images. The film's strain energy is that of its atoms as they stand, with the guest taken away, over the untouched film. Its lasting change compares the last site with the first, each emptied and relaxed. Two of the film's atoms count as bonded up to 0.33 Å over their covalent radii's sum, unless both are Si, Ge, B or P and they share two or more N, O or C neighbours. A bond is listed as broken or made only if their distance also changes by over 0.5 Å, and a metal's contacts with metals, Si or Ge aren't listed.", "this_charge's_mean_energy_over_the_stablest_at_mid-gap_eV": {"r²SCAN": 0.15, "HSE06": 0.11}, "methods_spread_percent_of_r²SCAN's": 11, "methods_agree_on_the_cells'_order": false, "rates": {"about": "log₁₀ of the rate a second of such a move, from each method's mean barrier, with an assumed prefactor of 10¹³ a second, no field, and the film and the charge unchanged. An error of 0.2 eV is 1.5 powers of ten at 400 °C.", "100 °C": {"r²SCAN": -0.9, "r²SCAN+rVV10": -0.8, "PBEsol": 0.6, "HSE06": 0.3, "DD-PBE0": 0.6, "r²SCAN's_slowest_and_fastest_cells": [-3.1, 0.8]}, "400 °C": {"r²SCAN": 5.3, "r²SCAN+rVV10": 5.4, "PBEsol": 6.1, "HSE06": 6.0, "DD-PBE0": 6.1, "r²SCAN's_slowest_and_fastest_cells": [4.1, 6.3]}}, "by_cell": {"cell 1": {"search": "150 pulls and 10 bands met 105 sites and 24 converged saddles, in 7,940 force calls, of which the last 3,898 gained little or nothing.", "r²SCAN": {"lowest_site": {"film's_bonds_changed": {"broken": {"Ge–Se": 1}}, "neighbours_Å": "Se 2.46, Ge 2.48, Ge 2.49, Se 2.53, Se 3.11", "guest's_Bader_charge_e": -0.11, "cell's_moment_μB": 0, "film's_strain_energy_eV": 1.99, "atoms_within_3.6_Å_of_the_guest_xyz": "Se -2.36 0.66 -0.27; Ge 0.69 2.32 0.50; Ge -0.39 -2.36 -0.68; Se 2.43 -0.60 0.38; Se -0.63 -0.45 3.01"}, "highest_top": {"distance_from_the_lowest_site_Å": 10.0, "film's_bonds_changed_since_then": {"made": {"Ge–Se": 1}}, "neighbours_Å": "Se 2.56, Se 2.66, Se 2.75, Se 2.92", "guest's_Bader_charge_e": 0.14, "cell's_moment_μB": 0, "film's_strain_energy_eV": 0.15, "atoms_within_3.6_Å_of_the_guest_xyz": "Se -0.82 -2.41 -0.19; Se 0.16 1.33 -2.30; Se 0.89 1.86 1.83; Se 2.53 -1.30 0.66; Ge -2.12 1.96 -2.02; Ge 1.51 -3.18 -0.37; Se -2.41 2.61 0.23"}, "hops": [{"top_eV": 0.52, "neighbours_at_the_top_Å": "Ge 2.43, Se 2.52, Se 2.63, Se 2.81, Ge 2.87", "next_site_eV": 0.39, "neighbours_there_Å": "Ge 2.44, Se 2.46, Se 2.52, Ge 2.69, Se 3.11", "guest_moves_Å": 1.3, "film's_largest_move_Å": 1.0}, {"top_eV": 0.55, "neighbours_at_the_top_Å": "Ge 2.36, Se 2.54, Se 2.67, Se 2.85", "next_site_eV": 0.44, "neighbours_there_Å": "Ge 2.34, Se 2.42", "guest_moves_Å": 1.9, "film's_largest_move_Å": 0.7}, {"top_eV": 0.74, "neighbours_at_the_top_Å": "Ge 2.41, Se 2.48, Se 2.66, Se 2.85", "next_site_eV": 0.24, "neighbours_there_Å": "Se 2.43, Se 2.45, Se 3.08", "guest_moves_Å": 4.0, "film's_largest_move_Å": 0.8, "lesser_sites_passed": 1}, {"top_eV": 0.89, "neighbours_at_the_top_Å": "Se 2.49, Se 2.64, Se 2.95", "next_site_eV": 0.52, "neighbours_there_Å": "Se 2.46, Se 2.47, Se 2.90", "guest_moves_Å": 1.9, "film's_largest_move_Å": 2.1, "lesser_sites_passed": 2}, {"top_eV": 0.82, "neighbours_at_the_top_Å": "Se 2.50, Se 2.51, Se 2.90", "next_site_eV": 0.16, "neighbours_there_Å": "Se 2.44, Se 2.45, Se 3.04", "guest_moves_Å": 3.3, "film's_largest_move_Å": 0.8, "lesser_sites_passed": 3}, {"neighbours_at_the_top_Å": "Se 2.56, Se 2.66, Se 2.75, Se 2.92", "next_site_eV": 0.7, "neighbours_there_Å": "Se 2.47, Se 2.50", "guest_moves_Å": 2.7, "film's_largest_move_Å": 0.4}], "film's_bonds_changed_at_the_end": {"made": {"Ge–Se": 1}}, "lasting_change_in_the_film_eV": -0.15}}, "cell 2": {"search": "112 pulls and 8 bands met 84 sites and 16 converged saddles, in 6,030 force calls, of which the last 4,106 gained little or nothing.", "r²SCAN": {"lowest_site": {"film's_bonds_changed": {"broken": {"Ge–Se": 1, "Se–Se": 1}, "made": {"Ge–Se": 1}}, "neighbours_Å": "Se 2.45, Se 2.48, Ge 2.61", "guest's_Bader_charge_e": -0.01, "cell's_moment_μB": 0, "film's_strain_energy_eV": 1.16, "atoms_within_3.6_Å_of_the_guest_xyz": "Se -1.94 1.06 1.07; Se 1.78 -0.68 -1.59; Ge -0.19 -2.54 0.54; Ge 3.26 -0.62 0.20"}, "highest_top": {"distance_from_the_lowest_site_Å": 5.6, "film's_bonds_changed_since_then": {"made": {"Ge–Se": 1}}, "neighbours_Å": "Se 2.51, Se 2.67, Se 2.71, Se 2.77, Ge 3.06", "guest's_Bader_charge_e": 0.08, "cell's_moment_μB": 0, "film's_strain_energy_eV": 0.68, "atoms_within_3.6_Å_of_the_guest_xyz": "Se -0.46 -1.68 -1.80; Se -1.06 2.45 0.15; Se 1.28 -0.33 2.37; Se 2.38 -0.12 -1.41; Ge 2.92 0.55 0.72; Ge -2.94 1.49 -0.97"}, "hops": [{"top_eV": 0.73, "neighbours_at_the_top_Å": "Se 2.44, Se 2.50", "next_site_eV": 0.57, "neighbours_there_Å": "Se 2.38, Se 2.44", "guest_moves_Å": 2.4, "film's_largest_move_Å": 0.6, "lesser_sites_passed": 1}, {"top_eV": 0.75, "neighbours_at_the_top_Å": "Se 2.39, Se 2.63, Se 2.78, Ge 2.99", "next_site_eV": 0.35, "neighbours_there_Å": "Se 2.39, Se 2.43", "guest_moves_Å": 2.1, "film's_largest_move_Å": 0.2}, {"top_eV": 0.93, "neighbours_at_the_top_Å": "Se 2.48, Se 2.62, Se 2.69", "next_site_eV": 0.77, "neighbours_there_Å": "Se 2.43, Se 2.46, Ge 3.08", "guest_moves_Å": 2.3, "film's_largest_move_Å": 0.7}, {"top_eV": 0.99, "neighbours_at_the_top_Å": "Se 2.51, Se 2.67, Se 2.71, Se 2.77, Ge 3.06", "next_site_eV": 0.17, "neighbours_there_Å": "Se 2.45, Se 2.46", "guest_moves_Å": 3.0, "film's_largest_move_Å": 0.7}, {"top_eV": 0.83, "neighbours_at_the_top_Å": "Se 2.44, Se 2.55", "next_site_eV": 0.42, "neighbours_there_Å": "Se 2.43, Se 2.45", "guest_moves_Å": 2.8, "film's_largest_move_Å": 0.7, "lesser_sites_passed": 1}, {"top_eV": 0.73, "neighbours_at_the_top_Å": "Se 2.47, Se 2.65, Se 2.70", "next_site_eV": 0.41, "neighbours_there_Å": "Se 2.45, Se 2.48", "guest_moves_Å": 1.9, "film's_largest_move_Å": 0.8}], "film's_bonds_changed_at_the_end": {"broken": {"Ge–Se": 1}, "made": {"Ge–Se": 1, "Se–Se": 1}}, "lasting_change_in_the_film_eV": 0.0}}, "cell 3": {"search": "136 pulls and 6 bands met 87 sites and 15 converged saddles, in 6,517 force calls, of which the last 3,861 gained little or nothing.", "r²SCAN": {"lowest_site": {"film's_bonds_changed": {"broken": {"Ge–Se": 1}}, "neighbours_Å": "Ge 2.44, Se 2.47, Se 2.52, Se 2.69", "guest's_Bader_charge_e": 0.02, "cell's_moment_μB": 0, "film's_strain_energy_eV": 1.74, "atoms_within_3.6_Å_of_the_guest_xyz": "Ge -1.18 2.02 0.70; Se -1.95 -1.36 0.64; Se 1.77 1.48 -1.03; Se 1.19 -2.06 -1.27; Se 2.25 -0.40 2.33; Se -2.71 -1.28 -1.57; Ge 3.33 0.74 0.50"}, "highest_top": {"distance_from_the_lowest_site_Å": 6.6, "film's_bonds_changed_since_then": {"made": {"Ge–Se": 1}}, "neighbours_Å": "Se 2.58, Se 2.60, Se 2.91, Se 3.09, Se 3.10", "guest's_Bader_charge_e": 0.14, "cell's_moment_μB": 0, "highest_filled_level": {"share_on_the_guest": 0.05}, "film's_strain_energy_eV": 0.42, "atoms_within_3.6_Å_of_the_guest_xyz": "Se -1.42 -1.68 -1.34; Se 1.83 1.78 -0.49; Se -2.26 1.83 -0.13; Se 0.74 1.32 2.69; Se -2.07 -0.89 2.13; Se 0.14 1.33 -3.27"}, "hops": [{"top_eV": 0.76, "top_is": "the highest point of a pull or a band, as no saddle converged", "neighbours_at_the_top_Å": "Se 2.50, Ge 2.50, Se 2.52, Se 2.72", "next_site_eV": 0.25, "neighbours_there_Å": "Se 2.39, Se 2.46", "guest_moves_Å": 1.9, "film's_largest_move_Å": 1.1}, {"neighbours_at_the_top_Å": "Se 2.47, Se 2.81, Se 2.84, Se 3.10", "next_site_eV": 0.15, "neighbours_there_Å": "Se 2.40, Se 2.42", "guest_moves_Å": 3.0, "film's_largest_move_Å": 0.9, "lesser_sites_passed": 1}, {"top_eV": 0.4, "neighbours_at_the_top_Å": "Se 2.41, Se 2.58, Se 2.71", "next_site_eV": 0.11, "neighbours_there_Å": "Se 2.43, Se 2.44, Se 3.06, Se 3.15", "guest_moves_Å": 1.8, "film's_largest_move_Å": 0.8}, {"top_eV": 0.74, "top_is": "the highest point of a pull or a band, as no saddle converged", "neighbours_at_the_top_Å": "Se 2.43, Se 2.45, Se 3.10", "next_site_eV": 0.52, "neighbours_there_Å": "Se 2.39, Se 2.41, Se 3.12", "guest_moves_Å": 1.8, "film's_largest_move_Å": 0.8}, {"top_eV": 1.19, "neighbours_at_the_top_Å": "Se 2.58, Se 2.60, Se 2.91, Se 3.09, Se 3.10", "next_site_eV": 0.86, "neighbours_there_Å": "Se 2.46, Se 2.46, Se 3.05, Se 3.10", "guest_moves_Å": 3.3, "film's_largest_move_Å": 0.9, "lesser_sites_passed": 2}, {"top_eV": 1.16, "neighbours_at_the_top_Å": "Se 2.52, Se 2.61, Se 2.64, Se 2.77", "next_site_eV": 0.72, "neighbours_there_Å": "Ge 2.40, Se 2.57, Se 2.73", "guest_moves_Å": 3.0, "film's_largest_move_Å": 0.5}], "film's_bonds_changed_at_the_end": {"made": {"Ge–Se": 1}}, "lasting_change_in_the_film_eV": 0.0}}}, "doubts": ["Some of these results are doubtful; see the notes after them."], "notes_on_the_results": {"doubts": ["At the lowest site in cell 1, the guest binds to or undoes a flaw of the cell's own (Ge with 2 bonds, Ge with 3 bonds), which may hold some of the charge, and may be rarer in a real film.", "At the lowest site in cell 2, the guest binds to or undoes a flaw of the cell's own (Ge with 2 bonds, Ge with 3 bonds), which may hold some of the charge, and may be rarer in a real film.", "At the lowest site in cell 3, the guest binds to or undoes a flaw of the cell's own (Se with 1 bonds), which may hold some of the charge, and may be rarer in a real film."]}, "run_times": ["further relaxations at one charge, in r²SCAN at the searches' cutoff, in our DFT code, 3 runs (103 atoms): 115 to 177 s each on one H100.", "a stretch of the search for hops, in r²SCAN at the searches' cutoff, in our DFT code, 3 runs (103 atoms): 772 to 1,184 s each on one H100.", "single points in r²SCAN, with the search for lower states, in our DFT code, 10 runs (102 to 103 atoms): 487 to 1,954 s each on 8 vCPUs (AMD EPYC 9755).", "single points in r²SCAN, then r²SCAN+rVV10, then PBEsol, with the search for lower states, in our DFT code, 9 runs (103 atoms): 555 to 1,140 s each on 8 vCPUs (AMD EPYC 9755).", "single points in HSE06, then DD-PBE0, with the search for lower states, in our DFT code, 9 runs (103 atoms): 53 to 69 s each on one H100.", "relaxations of the film with the guest taken out, in r²SCAN at the searches' cutoff, in our DFT code, 3 runs (102 atoms): 438 to 957 s each on 4 vCPUs (AMD EPYC 9755).", "bands that could complete a lower chain, in r²SCAN at the searches' cutoff, in our DFT code (103 atoms): 54 s on one H100."]}